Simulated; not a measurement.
{"formula": "NaF", "space_group": "Fm-3m", "property": "a U for most anions' p and metals' d shells, and the gap", "method": {"name": "ACBN0, starting from the crystal as relaxed in r²SCAN", "program": "Octopus 16.4; Quantum ESPRESSO 7.5", "run_in": "PBEsol+U by ACBN0", "as_run": ["Octopus calculated a U, less its J, for each shell below, from its own orbitals and occupations by ACBN0, self-consistently in PBEsol, without spin or spin–orbit coupling and with no atom moved."], "by_quantity": ["band gap: PBEsol with ACBN0's U's"], "in_general": "ACBN0 gives most anions' p shells and most metals' filled or filling d shells a U, from their Hartree–Fock energy, self-consistently in PBEsol without spin–orbit coupling. Its orbitals aren't orthogonalised, which can change gaps by 1 eV. A magnet starts from its ground state's order, and its orbitals' states aren't searched. On 67 crystals, four magnetic, our tests missed measured gaps by 0.5 eV on average, and by up to 2.4. Octopus calculates the U's and the bands, and Quantum ESPRESSO checks the gap with the same U's. Our own scripts read the gaps from them."}, "notes": ["Octopus calculated a U, less its J, for each shell below, from its own orbitals and occupations by ACBN0, self-consistently in PBEsol, without spin or spin–orbit coupling and with no atom moved.", "Hubbard U: F 2p 12.50 eV. No other shell gets one. A state counts towards a U by its share on that shell, so the U is smaller, often by half, where the shell's band mixes with another.", "The band edges were sought on the k-mesh, and at the ground state's own edges and nearest valleys."], "structure": {"cell": {"a": 4.594}, "sites": [["Na", "4a", 0, 0, 0], ["F", "4b", 0.5, 0.5, 0.5]], "relaxed_in": "r²SCAN", "starting_structure": "a measured one from the Crystallography Open Database"}, "values": {"band_gap_by_ACBN0_in_eV": 11.6, "mean_U_of_the_most_electronegative_anion's_p_shell_by_ACBN0_in_eV": 12.5}, "notes_on_the_results": {"notes": ["Band gap: those U's give 11.60 eV (Quantum ESPRESSO, which checks it, gives 11.62 eV). It is direct. In plain PBEsol, on the same structure, the gap is 6.34 eV."]}, "run_times": {"this_calculation": ["Octopus, PBEsol ACBN0 self-consistent DFT+U ground state with a second run without U (2 atoms, 6×6×6 k-mesh, 20×20×20 real-space grid): 47 s on 16 vCPUs (AMD EPYC)."]}}